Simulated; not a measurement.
{"material": "amorphous Ge₃₁Se₆₃Te₆", "nominal_atomic_percent": {"Ge": 31.0, "Se": 63.0, "Te": 6.0}, "how_its_cells_were_made": "A learned potential (a NEP) cooled 6 melts of about 100 atoms (starting temperature 1200 K) at 0.7 K/ps, under 0.3 GPa, and another, PET-MAD, annealed them. VASP, in r²SCAN+rVV10 without spin, then relaxed each glass's atoms and volume at 0 K. The melts were cooled under a load, which was chosen to bring six trial glasses near their measured densities. So fast a quench leaves more disorder than a real glass has, and the composition may really crystallise or unmix.", "cell": "Number 2 of 6. One cell's values scatter about the glass's.", "atoms_in_the_cell": {"Ge": 31, "Se": 63, "Te": 6}, "structure": {"method": "A learned potential's quench, last relaxed in r²SCAN+rVV10 by our DFT code.", "cubic_cell_side_angstrom": 14.598, "positions_angstrom": {"Ge": [[4.81, 8.26, 7.66], [0.14, 13.83, 10.9], [11.88, 4.77, 7.75], [2.18, 5.17, 7.99], [1.75, 7.54, 0.77], [7.57, 11.12, 13.15], [12.71, 11.01, 9.4], [9.35, 10.74, 5.24], [4.88, 8.98, 14.51], [8.28, 7.66, 14.24], [5.19, 9.61, 10.91], [14.17, 10.41, 1.37], [4.21, 2.84, 11.89], [6.22, 0.89, 6.32], [11.38, 12.58, 6.59], [8.39, 14.51, 0.23], [8.15, 0.76, 3.28], [6.47, 8.72, 5.14], [0.91, 4.46, 2.51], [8.82, 2.46, 8.55], [9.23, 1.35, 11.46], [0.99, 12.94, 13.68], [4.38, 6.25, 10.8], [2.47, 1.82, 9.58], [9.15, 7.55, 3.38], [11.79, 7.75, 1.03], [14.3, 4.73, 5.82], [9.83, 4.68, 0.92], [2.88, 4.04, 0.36], [2.26, 12.69, 2.49], [3.65, 14.15, 5.32]], "Se": [[4.32, 0.81, 10.66], [3.53, 9.4, 12.61], [11.53, 6.11, 9.7], [3.01, 12.62, 0.25], [2.82, 2.87, 7.49], [1.29, 14.42, 5.43], [9.98, 3.65, 6.84], [11.76, 0.3, 6.91], [9.33, 12.53, 13.79], [11.86, 3.46, 0.65], [4.15, 12.32, 3.87], [6.45, 7.68, 10.62], [8.8, 9.16, 12.5], [1.77, 5.83, 5.7], [4.53, 5.93, 8.2], [9.39, 11.5, 7.51], [0.2, 6.73, 2.38], [0.64, 3.28, 0.47], [11.93, 3.17, 12.95], [0.3, 0.51, 12.91], [2.72, 6.1, 13.71], [12.5, 6.25, 5.98], [13.88, 3.46, 7.79], [11.35, 0.93, 12.53], [6.29, 10.79, 0.52], [6.4, 11.67, 11.16], [6.07, 6.91, 14.35], [10.83, 5.92, 2.79], [9.15, 0.22, 9.35], [0.9, 10.89, 3.24], [6.94, 6.86, 3.69], [7.87, 3.09, 3.8], [10.12, 8.46, 5.31], [12.44, 9.45, 2.65], [8.18, 14.41, 5.46], [14.09, 3.27, 3.94], [10.59, 10.03, 9.85], [14.08, 9.53, 10.69], [13.55, 12.34, 0.14], [5.88, 4.37, 11.35], [7.45, 1.22, 13.02], [9.63, 5.87, 13.48], [12.5, 13.1, 10.54], [13.26, 11.16, 7.12], [0.4, 9.08, 14.16], [3.78, 9.92, 9.01], [3.5, 8.78, 1.82], [0.7, 0.39, 8.93], [10.08, 0.52, 1.92], [4.34, 2.37, 14.22], [10.85, 12.35, 4.27], [7.16, 8.4, 7.4], [2.01, 3.53, 11.19], [9.24, 3.56, 10.6], [4.74, 1.53, 4.57], [7.21, 10.79, 4.24], [9.39, 8.92, 1.39], [1.64, 12.12, 11.54], [6.55, 14.42, 1.75], [4.12, 8.62, 5.42], [4.84, 13.81, 7.35], [6.58, 2.73, 7.77], [3.3, 4.47, 2.65]], "Te": [[11.85, 9.17, 11.99], [13.69, 5.62, 10.91], [0.82, 7.07, 9.42], [12.04, 0.7, 4.44], [7.46, 3.83, 1.44], [1.31, 0.43, 2.97]]}}, "density": {"method": "The volume that VASP's r²SCAN+rVV10 gave after the learned potential's quench.", "known_error": "It was about 4% under the measured density in 32 chalcogenide glasses and films.", "g_per_cm3": 4.27}, "thermal_conductivity": {"method": "Calculated by the harmonic theory of Allen and Feldman, in r²SCAN+rVV10 without spin, by our plane-wave PAW DFT code. That relaxed the cell's atoms again at its volume, to 0.003 eV/Å, and found its force constants by perturbation theory, at 300 eV and Γ. They were interpolated to 4×4×4 wavevectors, with the long-ranged forces of the Born charges. A mode's diffusivity sums its couplings to the others by the heat flux, and we gave that sum's delta function a Gaussian's standard deviation of 0.4 meV, which is four spacings of the lower half of the modes. The modes have Bose–Einstein statistics, and the structure is frozen at every temperature. Anharmonicity, the long free paths of sound waves, any electrons' heat and a film's interfaces are left out.", "known_error": "It usually reads low, and it failed its check on changes. For about 35 chalcogenide glasses and films at room temperature, it gave a median of about 0.75 of the measured value, and 0.6 to 1.15 for eight in ten. Most bulk selenides read about 0.7, as did Ge₂Sb₂Te₅, the best-measured film, while one laboratory's films and two Te-rich glasses mostly read high. It followed the changes among bulk Ge–Ga–Se glasses, but among like tellurides it did worse than assuming none. Other temperatures are unchecked, and many such glasses soften or crystallise below 600 K.", "at_300_k_w_per_m_k": 0.146, "along_x_y_and_z_at_300_k_w_per_m_k": [0.133, 0.135, 0.171], "by_temperature_w_per_m_k": {"100 K": 0.128, "150 K": 0.138, "200 K": 0.142, "250 K": 0.145, "300 K": 0.146, "400 K": 0.148, "500 K": 0.149, "600 K": 0.149}}, "dielectric_response": {"method": "Perturbation theory in r²SCAN+rVV10 by our DFT code, on one shifted k-point, with the ions' part from the harmonic modes at Γ. One soft mode can dominate that part in a cell.", "known_error": "These weren't checked against measurements, and defect levels in a quenched cell's gap can inflate them. In 99 chalcogenide cells the electronic constant was a median 6% above that of a method in VASP, and the static one 9%.", "electronic_dielectric_constant": 6.85, "static_dielectric_constant": 11.1, "mean_born_charges_e": {"Ge": 2.36, "Se": -1.16, "Te": 0.05}}, "run_times": ["r²SCAN+rVV10 relaxation, perturbation theory with a field and Allen–Feldman sums in our DFT code (100 atoms): 1,149 s on 16 vCPUs (AMD EPYC)."]}